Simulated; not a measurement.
{"subject": "InGaZnO₄ with Nb on 4% of the In sites (4.9×10²⁰ cm⁻³)", "series": ["Dopants on 4% of the In sites of InGaZnO₄ (4.9×10²⁰ cm⁻³)", "Nb on In in InGaZnO₄"], "host": {"name": "InGaZnO₄", "space_group": "R3m", "conventional_vectors_ang": {"a": [-1.655, 2.867, 0.0], "b": [3.311, 0.0, 0.0], "c": [0.0, 0.0, -25.765]}, "about": "Its lattice was relaxed beforehand in our DFT code, with r²SCAN. It's a crystal with its Ga and Zn in separate layers. Real IGZO has those mixed, and in transistors is mostly amorphous.", "conduction_edge_at": "Γ", "valence_edge_at": "0.33 of the way from Γ to Z"}, "cell": {"about": "One neutral dopant in a periodic cell with the undoped lattice, so the dopants form an ordered array, all of them substitutional, with no pairs, clusters or compensating defects. It doesn't show whether so much can be dissolved, or how much of it would be active in a real sample. In particular, one neutral dopant can't form a negative DX centre by taking another's electron.", "formula": "Zn25In24Ga25O100Nb", "nearest_dopants_apart_ang": 12.8, "vectors_ang": [[0.0, -9.557, -8.588], [8.277, -4.779, 8.588], [-8.277, -4.779, 8.588]]}, "structure": {"method": "r²SCAN in VASP 6.6.1 (our patched build), on a k-mesh of 2×2×2, shifted off Γ, with our own optimiser. PBEsol first relaxed 6 starts with no symmetry in a cell of 63 atoms: the dopant on its site, with its neighbours moved out or in, with a bond broken in either of two ways, and shaken. r²SCAN then relaxed the lowest few there, each with the symmetry that it nearly had, and the best once more with no symmetry and a bond stretched. That search was repeated in a cell of 28 atoms, where free electrons cost more, and its best form, if new, was tried too. The lowest, and up to five others that might be lower at this concentration, were then relaxed in this cell. A form with less symmetry is taken only if it's lower by about 0.03 eV. In r²SCAN, a dopant whose valence differs from the replaced atom's began with a moment, and unless one is given lost it, or was lower without it. A hybrid's own relaxation, which wasn't run, might trap a carrier that this leaves free. On a k-mesh of 3×3×3, through Γ, the best form's forces were large, so it was relaxed again there. The other forms' energies are from before that, on the first mesh.", "known_error": "The search can miss a lower form for a dopant with two or more spare electrons. ", "site": "In site, beside 6 O", "point_group": "3m", "keeps_the_site's_symmetry": true, "dopant's_move_ang": 0.05, "bonds_ang": ["O 2.063", "O 2.063", "O 2.063", "O 2.100", "O 2.100", "O 2.100"], "moment_bohr_magnetons": 0.95, "the_replaced_atom's_bonds_ang": ["O 2.185", "O 2.185", "O 2.185", "O 2.191", "O 2.191", "O 2.191"], "atoms_near_the_dopant_ang": ["Nb 0.000 0.000 0.000", "O 0.000 -1.811 0.989", "O -1.568 0.905 0.989", "O 1.568 0.905 0.989", "O 1.556 -0.899 -1.086", "O -1.556 -0.899 -1.086", "O 0.000 1.797 -1.086", "O 0.000 0.000 -3.151", "In 3.331 -0.003 -0.064", "In -3.331 -0.003 -0.064", "In -1.669 -2.883 -0.064", "In 1.669 -2.883 -0.064", "In 1.663 2.887 -0.064", "In -1.663 2.887 -0.064", "Zn 0.000 -1.905 2.994", "O 0.000 0.000 3.549", "Zn -1.650 0.953 2.994", "Zn 1.650 0.953 2.994", "Ga 1.645 -0.950 -3.092", "Ga -1.645 -0.950 -3.092", "Ga 0.000 1.899 -3.092", "O 3.292 -1.901 0.992", "O -3.292 -1.901 0.992", "O 0.000 3.801 0.992", "O 0.000 -3.806 -1.101", "O 3.296 1.903 -1.101", "O -3.296 1.903 -1.101"], "other_forms": [{"energy_over_it_eV": 0.1, "site": "In site, beside 6 O", "point_group": "m", "keeps_the_site's_symmetry": false, "dopant's_move_ang": 0.26, "bonds_ang": ["O 2.060", "O 2.060", "O 2.108", "O 2.137", "O 2.137", "O 2.153", "O 2.487"], "moment_bohr_magnetons": 1.0}], "notes": ["Another site or form lies close, and the other methods might prefer it."]}, "lattice_strain": {"method": "r²SCAN in VASP 6.6.1 (our patched build): the doped cell's stress, less the undoped cell's and corrected for the plane waves' cutoff and the forces left on its atoms, over the host's stiffness. This is the strain that would free the cell, to first order, averaged over the dopant's orientations. It includes the free carriers' own effect. The bands below are at the undoped lattice, and the gap's further change is the undoped host's under this strain, in r²SCAN.", "known_error": "Against measured lattices, for 17 dopants in Si, Ge, diamond, GaAs, GaSb and two oxides, the median error in the strain over the dopants' density was 0.25 Å³, or 9%, with every sign right, which passed our check. In those oxides, Nb's in SrTiO₃ was 1% too large, and Sn's in In₂O₃ 37% too small. It has no layered host.", "mean_linear_strain_percent": 0.057, "by_axis_percent": {"across c": 0.057, "along c": 0.058}, "linear_strain_over_the_dopants'_density_ang3": 1.17, "gap's_further_change_eV": -0.007}, "bands": {"method": "Each method is a self-consistent run in VASP 6.6.1 (our patched build) on the structure above, with a Gaussian smearing of 0.08 eV and no spin–orbit coupling. Our own script unfolds its orbitals by projecting them on the host's Bloch states. A doped cell's band edge is where most of the weight of the host's edge state has gone, so the dopant's own states may lie in the gap beyond it. Where the dopant splits degenerate states, an edge or valley is the mean of those that fold onto one k-point of the cell. Changes are from the same cell with no dopant, and an edge's own shift is against the mean potential at the cores of the host's atoms beyond the dopant's neighbours. A share on an atom is that of the weight within all the atoms' spheres. Carriers count as free where over half of their orbital (or 35%, if that gives a whole number of them) lies on the host's few states nearest the edge, or nearly all on its nearest dozen, and the edge itself holds some. Two filled orbitals that share one such state evenly count as one. The plane waves reach 430 eV, with the PAW files Ga_d_GW, In_d_GW, Nb_sv, O_GW and Zn_GW. The undoped host's Fermi surface for that many carriers comes from fine k-meshes of its primitive cell, in the same method, at 0 K, and gives the rigid bands' values. The unfolded band's shift and slope at one pair of k-points then give the values with the dopant, and those with the same carriers in a uniform background in its place. Those points lie away from the array's Bragg planes, on HSE06's surface for the nearest of 0.5, 1, 2 or 3 carriers in the cell. An ordered array also slows an orbital just by mixing in the host's states that it folds nearby, as a random alloy wouldn't. So the slope is divided by that which the same mixture of up to 14 of the nearest would have in the rigid bands. The Fermi level and the edges keep the array's repulsion between those states, except among nearly level ones, whose mean is taken. The optical mass is ne²/ε₀ωp², with ωp unscreened, so a measured plasma edge lies lower by about √ε∞. It has no enhancement by phonons. None of these functionals has the carriers' dynamical screening, which narrows a real doped crystal's gap, and only the hybrid has part of their exchange. The absorption edge is the lowest vertical transition that the carriers don't block, whether or not it's allowed, with no excitons or band tails. The band that holds no carriers is taken to shift as its edge does. The array folds host states near the conduction edge onto each other, and the dopant's self-consistent potential mixes them. The scattering potential is the root-mean-square matrix element between those that first become nearly level, about 0.80 eV from the edge and 0.50 Å⁻¹ apart, times the cell's volume. Where a second band is nearly level at the same wavevector, the mean includes the element with it too, which may be zero by symmetry. In the Born approximation the rate of scattering between them goes as its square. It isn't a mobility, and says nothing of scattering between other states. It's left out where the dopant mixes them strongly with further levels. Levels are from the doped cell's valence edge, and their ranges are over the k-points that were run. The dopant's own are the states with over a quarter of their weight on it, within the energies that were looked at.", "known_error": "The masses missed our check against measured plasma energies: for 10 pairs of host and dopant, HSE06's median error was 32%, and the meta-GGAs' 19 to 34%. In HSE06, Mo in In₂O₃ got no mass, and counts as a miss. P in Ge was within 1%, Sn in In₂O₃ about 10% too light, C in GaAs 45% too heavy, and Nb in SrTiO₃ 65% too light. Two labs' masses for Al in ZnO themselves differ by a factor of 1.8. The rise of the absorption edge, or of the Fermi level over the valence edge, missed our check: for 10 donors in oxides and GaN, HSE06's was always above the measured one, by a median of 0.24 eV, or 82%, and the meta-GGAs' by 0.23 to 0.29 eV. It had the right order in 39 of the 41 pairs of one lab's samples that differ by over 0.05 eV. The gap's narrowing by carriers missed our check: for Si in β-Ga₂O₃ and Zn in GaAs, HSE06 gave only about 12% of that inferred from measurements, and the meta-GGAs about 5%. Which of a dopant's carriers are bound, and its own levels, weren't checked against measurements, and one dopant in a cell can't be a mixture of charge states. Mo on 6.25% of In₂O₃'s In sites has no free electrons here in HSE06, though measured Mo-doped films have 2 to 5×10²⁰ cm⁻³. In our tests on F in ZnO and Al in Si, a cutoff of 620 eV with finer grids moved the meta-GGAs' change of gap, Fermi level and mass by at most 1%. For Al in 54 atoms of Si, a finer k-mesh moved HSE06's by 3%, 1% and under 1%. The array's shape matters. For 147 dopants in two shapes of cell, scaled to one concentration, r²SCAN's change of gap differed by a median of 0.012 eV (28% of it), and for one in ten by over 0.04 eV, or more than its own size. Between two shapes of cell, for 120 donors and acceptors in r²SCAN, the dopant's effect on the Fermi level differed by a median of 0.006 eV (2% of its depth), and for one in ten by over 0.04 eV (9%). Its effect on the mass differed by under 4% of the mass for nine in ten. ", "r²SCAN, a meta-GGA": {"k_mesh": "3×3×3, through Γ", "spin": "It was started with a moment, and the array's moments are all parallel. An edge's level is the two spins' mean.", "outcome": "Each dopant gives 1 free electron to the host's conduction band, or 4.9×10²⁰ cm⁻³.", "moment_bohr_magnetons": {"cell": 0.95, "in_the_dopant's_sphere": 0.74, "in_its_neighbours'": -0.01}, "undoped_gap_eV": 1.749, "gap_change_eV": 0.011, "conduction_edge": {"shift_eV": 0.014, "weight_kept_percent": 97, "on_the_dopant_percent": 1.1, "minority_spin_over_majority_eV": 0.014}, "valence_edge": {"shift_eV": 0.003, "weight_kept_percent": 99, "on_the_dopant_percent": 0.0, "minority_spin_over_majority_eV": 0.0}, "free_electrons": {"with_the_dopant": {"fermi_level_above_the_conduction_edge_eV": 0.803, "fermi_level_above_the_valence_edge_eV": 2.563, "absorption_edge's_rise_eV": 0.816, "optical_mass_in_electron_masses": 0.378, "unscreened_plasma_energy_eV": 1.34}, "undoped_in_a_uniform_background": {"gap_change_eV": -0.001, "fermi_level_above_the_conduction_edge_eV": 0.789, "absorption_edge's_rise_eV": 0.791, "optical_mass_in_electron_masses": 0.353, "unscreened_plasma_energy_eV": 1.38}, "undoped_with_rigid_bands": {"fermi_level_above_the_conduction_edge_eV": 0.788, "absorption_edge's_rise_eV": 0.79, "optical_mass_in_electron_masses": 0.354, "optical_mass_by_axis": {"across c": 0.354, "along c": 0.354}, "unscreened_plasma_energy_eV": 1.38, "states_at_the_fermi_level_per_eV_cm3": 1.1e+21}}, "band_at_the_fermi_surface": {"slope_over_the_undoped_band's": 0.93, "with_only_the_seven_nearest_put_down_to_the_array": 0.93, "with_the_array's_own_slowing": 0.93, "weight_kept_percent": 89, "on_the_dopant_percent": 7.3, "mostly_in_its_shell": "d", "on_the_replaced_atom_when_undoped_percent": 1.2}, "scattering_potential_for_electrons_eV_ang3": 43.0, "dopant's_own_levels": [{"shell": "d", "lies": "in the conduction band", "spin": "majority", "mean_eV": 2.31, "range_eV": [2.28, 2.36], "filled_percent": 100, "on_the_dopant_percent": 70}, {"shell": "d", "lies": "in the conduction band", "spin": "majority", "mean_eV": 3.19, "range_eV": [3.13, 3.23], "filled_percent": 0, "on_the_dopant_percent": 63}, {"shell": "d", "lies": "in the conduction band", "spin": "minority", "mean_eV": 3.54, "range_eV": [3.48, 3.58], "filled_percent": 0, "on_the_dopant_percent": 64}, {"shell": "d", "lies": "in the conduction band", "spin": "minority", "mean_eV": 4.38, "range_eV": [4.18, 4.63], "filled_percent": 0, "on_the_dopant_percent": 47}], "energies_looked_at_eV": [-1.2, 5.3]}, "TASK, a meta-GGA made for band gaps": {"k_mesh": "3×3×3, through Γ", "spin": "It was started with a moment, and the array's moments are all parallel. An edge's level is the two spins' mean.", "outcome": "Each dopant gives 1 free electron to the host's conduction band, or 4.9×10²⁰ cm⁻³.", "moment_bohr_magnetons": {"cell": 0.99, "in_the_dopant's_sphere": 0.83, "in_its_neighbours'": -0.07}, "undoped_gap_eV": 2.669, "gap_change_eV": 0.028, "conduction_edge": {"shift_eV": 0.028, "weight_kept_percent": 75, "on_the_dopant_percent": 12.0, "split_in_the_majority_spin_between": [{"shift_eV": -0.158, "weight_percent": 24}, {"shift_eV": 0.05, "weight_percent": 75}], "minority_spin_over_majority_eV": -0.045}, "valence_edge": {"shift_eV": 0.0, "weight_kept_percent": 99, "on_the_dopant_percent": 0.0, "minority_spin_over_majority_eV": 0.0}, "free_electrons": {"with_the_dopant": {"fermi_level_above_the_conduction_edge_eV": 0.688, "fermi_level_above_the_valence_edge_eV": 3.384, "absorption_edge's_rise_eV": 0.718, "optical_mass_in_electron_masses": 0.373, "unscreened_plasma_energy_eV": 1.35}, "undoped_in_a_uniform_background": {"gap_change_eV": -0.011, "fermi_level_above_the_conduction_edge_eV": 0.718, "absorption_edge's_rise_eV": 0.709, "optical_mass_in_electron_masses": 0.367, "unscreened_plasma_energy_eV": 1.36}, "undoped_with_rigid_bands": {"fermi_level_above_the_conduction_edge_eV": 0.714, "absorption_edge's_rise_eV": 0.716, "optical_mass_in_electron_masses": 0.369, "optical_mass_by_axis": {"across c": 0.366, "along c": 0.375}, "unscreened_plasma_energy_eV": 1.35, "states_at_the_fermi_level_per_eV_cm3": 1.2e+21}}, "band_at_the_fermi_surface": {"slope_over_the_undoped_band's": 0.99, "with_only_the_seven_nearest_put_down_to_the_array": 0.99, "with_the_array's_own_slowing": 0.98, "weight_kept_percent": 98, "on_the_dopant_percent": 1.3, "mostly_in_its_shell": "d", "on_the_replaced_atom_when_undoped_percent": 1.1}, "scattering_potential_for_electrons_eV_ang3": 23.0, "impurity_bands_in_the_gap": [{"spin": "majority", "mean_eV": 2.54, "range_eV": [2.51, 2.55], "filled_percent": 100, "on_the_dopant_percent": 78, "on_its_neighbours_percent": 10, "can_hold_electrons": 1}], "dopant's_own_levels": [{"shell": "d", "lies": "in the gap", "spin": "majority", "mean_eV": 2.54, "range_eV": [2.51, 2.55], "filled_percent": 100, "on_the_dopant_percent": 78}, {"shell": "d", "lies": "in the conduction band", "spin": "majority", "mean_eV": 3.52, "range_eV": [3.51, 3.53], "filled_percent": 0, "on_the_dopant_percent": 78}, {"shell": "d", "lies": "in the conduction band", "spin": "minority", "mean_eV": 4.22, "range_eV": [4.15, 4.33], "filled_percent": 0, "on_the_dopant_percent": 67}, {"shell": "d", "lies": "in the conduction band", "spin": "minority", "mean_eV": 5.02, "range_eV": [4.93, 5.12], "filled_percent": 0, "on_the_dopant_percent": 59}], "energies_looked_at_eV": [-1.2, 6.2]}, "LAK, a meta-GGA made for gaps and bonding": {"k_mesh": "3×3×3, through Γ", "spin": "It was started with a moment, and the array's moments are all parallel. An edge's level is the two spins' mean.", "outcome": "Each dopant gives 1 free electron to the host's conduction band, or 4.9×10²⁰ cm⁻³.", "moment_bohr_magnetons": {"cell": 0.98, "in_the_dopant's_sphere": 0.77, "in_its_neighbours'": 0.0}, "undoped_gap_eV": 1.98, "gap_change_eV": 0.009, "conduction_edge": {"shift_eV": 0.013, "weight_kept_percent": 91, "on_the_dopant_percent": 4.1, "split_in_the_majority_spin_between": [{"shift_eV": -0.001, "weight_percent": 91}, {"shift_eV": 0.3, "weight_percent": 8}], "minority_spin_over_majority_eV": 0.026}, "valence_edge": {"shift_eV": 0.004, "weight_kept_percent": 99, "on_the_dopant_percent": 0.0, "minority_spin_over_majority_eV": 0.0}, "free_electrons": {"with_the_dopant": {"fermi_level_above_the_conduction_edge_eV": 0.772, "fermi_level_above_the_valence_edge_eV": 2.761, "absorption_edge's_rise_eV": 0.783, "optical_mass_in_electron_masses": 0.367, "unscreened_plasma_energy_eV": 1.36}, "undoped_in_a_uniform_background": {"gap_change_eV": 0.006, "fermi_level_above_the_conduction_edge_eV": 0.763, "absorption_edge's_rise_eV": 0.771, "optical_mass_in_electron_masses": 0.358, "unscreened_plasma_energy_eV": 1.37}, "undoped_with_rigid_bands": {"fermi_level_above_the_conduction_edge_eV": 0.762, "absorption_edge's_rise_eV": 0.764, "optical_mass_in_electron_masses": 0.359, "optical_mass_by_axis": {"across c": 0.357, "along c": 0.361}, "unscreened_plasma_energy_eV": 1.37, "states_at_the_fermi_level_per_eV_cm3": 1.2e+21}}, "band_at_the_fermi_surface": {"slope_over_the_undoped_band's": 0.98, "with_only_the_seven_nearest_put_down_to_the_array": 0.98, "with_the_array's_own_slowing": 0.97, "weight_kept_percent": 97, "on_the_dopant_percent": 2.3, "mostly_in_its_shell": "d", "on_the_replaced_atom_when_undoped_percent": 1.1}, "scattering_potential_for_electrons_eV_ang3": 32.0, "dopant's_own_levels": [{"shell": "d", "lies": "in the conduction band", "spin": "majority", "mean_eV": 2.23, "range_eV": [2.21, 2.28], "filled_percent": 100, "on_the_dopant_percent": 74}, {"shell": "d", "lies": "in the conduction band", "spin": "majority", "mean_eV": 3.31, "range_eV": [3.25, 3.39], "filled_percent": 0, "on_the_dopant_percent": 65}, {"shell": "d", "lies": "in the conduction band", "spin": "minority", "mean_eV": 3.75, "range_eV": [3.69, 3.87], "filled_percent": 0, "on_the_dopant_percent": 63}, {"shell": "d", "lies": "in the conduction band", "spin": "minority", "mean_eV": 4.6, "range_eV": [4.4, 4.83], "filled_percent": 0, "on_the_dopant_percent": 49}], "energies_looked_at_eV": [-1.2, 5.5]}, "no_result": {"HSE06": "It wasn't run in this cell."}, "agreement": "The methods agree on the number of free carriers. At the undoped lattice the gap widens in r²SCAN and TASK, and changes by no more than 0.01 eV in LAK. Against the rigid bands', the optical mass changes by no more than 8% in r²SCAN, TASK and LAK."}, "run_times": ["PBEsol relaxation of a doped cell in VASP, 12 runs (28 to 63 atoms): 84 to 1,227 s each on 8 vCPUs (AMD EPYC, Intel Xeon).", "r²SCAN relaxation of a doped cell in VASP, 20 runs (28 to 175 atoms): 1,322 to 23,530 s each on 32 vCPUs (AMD EPYC, Intel Xeon).", "r²SCAN relaxation of a doped cell in VASP, 3 runs (28 atoms): 915 to 2,303 s each on 16 vCPUs (AMD EPYC).", "r²SCAN stress of the doped cell in VASP, 2 runs (175 atoms): 14,250 to 16,190 s each on 32 vCPUs (AMD EPYC).", "r²SCAN stress of the undoped cell in VASP (175 atoms): 6,287 s on 32 vCPUs (AMD EPYC).", "r²SCAN bands of the doped cell in VASP (175 atoms): 8,852 s on 32 vCPUs (Intel Xeon).", "r²SCAN bands of the undoped cell in VASP (175 atoms): 2,347 s on 32 vCPUs (AMD EPYC).", "r²SCAN bands of the undoped cell with carriers in a uniform background in VASP (175 atoms): 4,016 s on 32 vCPUs (Intel Xeon).", "TASK bands of the doped cell in VASP (175 atoms): 20,629 s on 32 vCPUs (AMD EPYC).", "TASK bands of the undoped cell in VASP (175 atoms): 14,621 s on 32 vCPUs (AMD EPYC).", "TASK bands of the undoped cell with carriers in a uniform background in VASP (175 atoms): 7,512 s on 32 vCPUs (AMD EPYC).", "LAK bands of the doped cell in VASP (175 atoms): 10,848 s on 32 vCPUs (AMD EPYC).", "LAK bands of the undoped cell in VASP (175 atoms): 4,769 s on 32 vCPUs (AMD EPYC).", "LAK bands of the undoped cell with carriers in a uniform background in VASP (175 atoms): 3,983 s on 32 vCPUs (AMD EPYC)."]}